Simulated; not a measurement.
{"formula": "Ca2Pd3AuSb4", "space_group": "P-4m2", "property": "Mössbauer parameters", "of": {"nucleus": "121Sb"}, "method": {"name": "r²SCAN", "program": "dft", "known_error": "In our tests its isomer shifts missed 16 measured ones by 0.5 mm/s on average, and its quadrupole couplings missed 83 measured ones of various elements, three of them Sb's, by 10% in the median."}, "notes": ["The parameters are for atoms at rest. Velocities are for the γ ray of 37.13 keV. The coupling is eQVzz, for the ground level's tabulated quadrupole moment Q of −543 mb (Stone, IAEA, INDC(NDS)-0833, 2021). A site's number counts its element's sites in the structure's order.", "The isomer shift is against InSb, from the density at the nucleus by a straight line that is fitted to the measured shifts of 16 sites. In our tests that line put InSb itself at +0.47 mm/s, and not at zero. How well it ranks similar crystals hasn't been tested.", "Spin–orbit coupling is left out, which can move the gradients at and beside Au and Sb. In our tests it moved some heavy elements' by next to nothing, and Bi's in Bi₂Se₃ by over half."], "caution": "Some of these results are doubtful; see the notes after them.", "values": {"sites": {"Sb1": {"isomer_shift_mm_per_s": -0.99, "quadrupole_coupling_mm_per_s": 7.59, "Vzz_1e21_V_per_m2": -17.3, "asymmetry": 0, "Vzz_axis": "along c"}, "Sb2": {"isomer_shift_mm_per_s": -1.05, "quadrupole_coupling_mm_per_s": 7.66, "Vzz_1e21_V_per_m2": -17.5, "asymmetry": 0, "Vzz_axis": "along c"}, "Sb3": {"isomer_shift_mm_per_s": 1.31, "quadrupole_coupling_mm_per_s": -2.84, "Vzz_1e21_V_per_m2": 6.48, "asymmetry": 0.08, "Vzz_axis": "at right angles to c"}}, "mean_isomer_shift_mm_per_s": 0.14}, "structure": {"cell": {"a": 4.565, "c": 11.078}, "sites": [["Ca", "2g", 0, 0.5, 0.2365], ["Pd", "1a", 0, 0, 0], ["Pd", "2g", 0, 0.5, 0.6296], ["Au", "1b", 0.5, 0.5, 0], ["Sb", "1c", 0.5, 0.5, 0.5], ["Sb", "1d", 0, 0, 0.5], ["Sb", "2g", 0, 0.5, 0.863]], "relaxed_in": "r²SCAN", "starting_structure": "a calculated one from the Alexandria database"}, "ground_state": {"method": "r²SCAN", "program": "dft", "energy_above_hull_meV_per_atom": 67, "magnetic_order": "none"}, "notes_on_the_results": {"notes": ["At Sb3, a coarser mesh of k-points changes the quadrupole coupling by 0.15 mm/s.", "By Löwdin's projections, Sb1's valence shell holds 1.69 s and 3.43 p electrons, of which the p orbital along the axis of Vzz holds 1.32 electrons, and the two across it 1.06 each on average; Sb2's valence shell holds 1.69 s and 3.43 p electrons, of which the p orbital along the axis of Vzz holds 1.32 electrons, and the two across it 1.05 each on average; Sb3's valence shell holds 1.61 s and 3.80 p electrons, of which the p orbital along the axis of Vzz holds 1.27 electrons, and the two across it 1.26 each on average. These counts move charge from anions to cations, so they compare only between sites with like neighbours, and to about 0.03 electron. In our tests such counts followed large changes of a gradient, but not always those of about 10%. In a few test crystals an s electron was worth about −19 mm/s of shift, and a p electron +1."]}, "run_times": {"this_property": ["r²SCAN single point with electric field gradients (10 atoms, 1,620 k-points): 32 s on 16 vCPUs (AMD EPYC).", "r²SCAN single point with electric field gradients (10 atoms, 784 k-points): 58 s on 4 vCPUs (AMD EPYC).", "r²SCAN single point (10 atoms, 384 k-points): 70 s on 4 vCPUs (AMD EPYC).", "Together these used 17 vCPU-minutes."]}}